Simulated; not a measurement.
{"formula": "YGa2", "space_group": "P6/mmm", "property": "relaxed structure and ground state", "method": {"name": "PBE", "program": "VASP 6.6.1", "in_general": "The crystal is relaxed with density functional theory in VASP, a plane-wave PAW code, using PBE, a GGA functional, with spin. DFT starts from a learned potential's guess (PET-MAD or PET-OMat) where that lies near the starting structure, and from the starting structure too where the guess goes far. A few collinear magnetic orders are tried wherever a moment survives, and the relaxation keeps the starting symmetry unless such an order lowers it. All this is at 0 K, for perfectly ordered crystals, without zero-point energy, spin–orbit coupling, a Hubbard U or long-range dispersion forces. VASP gives the energies, forces and stresses, and our own optimiser moves the atoms and the cell, with the stress corrected for the finite cutoff."}, "values": {"volume_Å3_per_atom": 21.14, "density_g_per_cm3": 5.98, "formation_energy_eV_per_atom": -0.664, "band_gap_eV": 0.0, "magnetic_order": "none"}, "structure": {"cell": {"a": 4.221, "c": 4.11}, "sites": [["Y", "1a", 0, 0, 0], ["Ga", "2d", "1/3", "2/3", 0.5]], "relaxed_in": "PBE", "starting_structure": "a measured one from the Crystallography Open Database", "before_relaxation": {"space_group": "P6/mmm", "cell": {"a": 4.217, "c": 4.111}, "sites": [["Y", "1a", 0, 0, 0], ["Ga", "2d", "1/3", "2/3", 0.5]]}}, "measured": ["Measured at an unlisted temperature: a = 4.217 Å and c = 4.111 Å (Yatsenko et al., Journal of the Less-Common Metals 64, 185, 1979; COD 1523117). The relaxed volume is 0.2% larger."], "notes_on_the_results": {"notes": ["Relaxed YGa₂: space group P6/mmm, 3 atoms in the primitive cell, 21.14 Å³ per atom, 5.98 g/cm³", "Neighbours: Y has 12 Ga at 3.19 Å. Ga has 3 Ga at 2.44 Å and 6 Y at 3.19 Å.", "Formation energy: −0.664 eV per atom, from hcp Y (space group P6_3/mmc) and α-Ga (space group Cmce).", "Magnetism: no moments. No lower state came from starting with parallel spins.", "Band gap (PBE): none, so it is a metal. The density of states at the Fermi level, averaged over about 0.1 eV, is 0.41 per eV per atom."]}, "run_times": {"this_calculation": ["VASP, PBE single point, 3 runs (3 atoms, light settings): from 12 s (8×8×8 k-mesh) to 40 s (5×5×5 k-mesh, spin-polarised) on 16 vCPUs, summing to 67 s.", "The learned potential PET-OMat, finite-difference Hessian to precondition DFT's relaxation, 2 runs (3 atoms): 9 to 10 s each on 4 vCPUs (AMD EPYC).", "VASP, PBE relaxation, 2 runs (3 atoms, 3 steps): 39 s (392 k-points) and 50 s (13×13×13 k-mesh) on 16 vCPUs.", "VASP, PBE single point with band energies (3 atoms, 10×10×10 k-mesh, bands at 171 k-points): 22 s on 16 vCPUs (AMD EPYC).", "Together these used 49 vCPU-minutes."]}}